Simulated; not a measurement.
{"formula": "Rh9IrZn2", "space_group": "P4/mmm", "property": "optical response and colour of a metal", "method": {"name": "r²SCAN", "program": "dft", "known_error": "In our tests on 21 metals, its reflectance near 633 nm missed the measured one by 4 percentage points in the median, but by 19 to 28 in copper, TiN and AuAl₂, and in an earlier test by 38 in VN."}, "notes": ["The spectrum is that of independent particles, without local fields or spin–orbit coupling. The free electrons' damping isn't calculated, but taken as 0.1 eV. The transitions between bands are smeared by 0.1 eV, and their lifetimes, which would smooth peaks and dips, are left out.", "A reflectance is a flat surface's at normal incidence, and the colour is that of its mirror reflection in daylight. They and ε are means over polarisations. The film is free-standing and has that mean ε, and the sunlight is AM1.5G. The sphere is far smaller than the wavelength, and a value for a range is a mean over photon energy.", "The lowest plasmon is taken as the first energy at which ε₁ rises through zero with an ε₂ under 2, or under 5 if that zero is sharp. The strongest peak of energy loss can lie far higher. Over 8 eV ε₁ often grazes zero, so the plasmon can be many eV wide, and another zero could have counted. Its energy hasn't been tested against measurement."], "structure": {"cell": {"a": 3.8, "c": 11.403}, "sites": [["Rh", "1a", 0, 0, 0], ["Rh", "2e", 0, 0.5, 0.5], ["Rh", "2g", 0, 0, 0.3334], ["Rh", "4i", 0, 0.5, 0.1648], ["Ir", "1c", 0.5, 0.5, 0], ["Zn", "2h", 0.5, 0.5, 0.335]], "relaxed_in": "r²SCAN", "starting_structure": "a calculated one from the Alexandria database"}, "values": {"unscreened_plasma_energy_of_free_electrons_eV": 4.84, "least_unscreened_plasma_energy_over_polarisations_eV": 3.84, "polarisation_of_plasmon_and_onset": "across c", "lowest_plasmon_eV": 22.29, "interband_onset_eV": null, "reflectance_percent": {"450 nm": 71, "550 nm": 76, "633 nm": 78, "650 nm": 79}, "permittivity_at_633_nm": {"ε1": -28, "ε2": 31}, "interband_ε2": {"0.5 eV": 198, "0.75 eV": 118, "1 eV": 82, "1.25 eV": 71, "1.5 eV": 51, "2 eV": 29, "3 eV": 16, "5 eV": 5.4}, "plasmonic_quality_−ε1/ε2_at_633_nm": 0.91, "colour_CIELAB": {"L*": 90, "a*": 1, "b*": 4, "C*": 4}, "sunlight_absorbed_by_an_opaque_piece_percent": 22, "daylight_through_a_10_nm_film_percent": 13, "width_of_hyperbolic_range_eV": 0.0, "absorption_of_a_small_sphere_in_water_um2_per_um3": {"400 to 700 nm": 8.9, "700 to 1350 nm": 1.8}, "mean_interband_ε2_from_800_to_2500_nm": 94}, "ground_state": {"method": "r²SCAN", "program": "dft", "energy_above_hull_meV_per_atom": 49, "magnetic_order": "none"}, "notes_on_the_results": {"notes": ["The free electrons' plasma energy is 4.84 eV (5.3 across c and 3.8 along c). The plasmon is given for light polarised across c, where the crystal conducts best. That polarisation's ε₁ first rises through zero at 8.50 eV, but with an ε₂ of 2.3 that is too damped to count as a plasmon. With such a loss a zero counts only if its width is under a fifth of its energy, and this one's width is 4.60 eV. The lowest zero that is sharp, or has little loss, is the plasmon at 22.29 eV.", "For light polarised across c, the ε₂ of the transitions between bands is already over 1 at 0.3 eV, the lowest energy that is looked at, so no onset is given. A clear window, in which it stays under 1 just above the plasmon, is looked for only where the plasmon lies under 5 eV.", "At 633 nm, depending on the polarisation, it reflects 79% across c and 77% along c, a contrast of 2 points.", "The absorption of a small sphere of it in water has no strong, clear peak between 0.5 and 5 eV, but rises to 90 μm² per μm³ by 5 eV. The sphere's plasmon needs ε₁ near −3.5 and a small ε₂."]}, "run_times": {"this_property": ["r²SCAN single point with independent-particle optics (12 atoms, 384 k-points, 192-point k-mesh for the optics, 202 bands, k·p interpolation between the k-points): 90 s on 4 vCPUs (Intel Xeon)."]}}